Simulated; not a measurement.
{"formula": "YAsO4", "space_group": "I4_1/amd", "property": "the band gap in LAK, TASK, mTASK or HLE17, semilocal stand-ins for a hybrid", "method": {"name": "a meta-GGA made for gaps, starting from the crystal as relaxed in r²SCAN", "program": "VASP 6.6.1", "settings": {"functional": "TASK"}, "run_in": "TASK", "in_general": "Each meta-GGA is self-consistent on the ground state's structure and magnetic order, without spin–orbit coupling. Against measured gaps, our mean signed errors for s–p semiconductors and for insulators over 4.5 eV were: TASK +0.1 and −0.5 eV, mTASK +0.4 and +0.5, LAK −0.2 and −2.4, HLE17 −0.3 and −1.7, and r²SCAN −0.6 and −2.5. All were low for oxides with empty d shells, and TASK averaged −0.7 in oxides and fluorides. VASP gives the levels, and our own scripts find the band edges. Any check in GPAW calls Libxc through a wrapper of our own for LAK and HLE17, and makes some of its PAW files afresh."}, "structure": {"origin_choice": 2, "cell": {"a": 7.067, "c": 6.297}, "sites": [["Y", "4a", 0, 0.75, 0.125], ["As", "4b", 0, 0.25, 0.375], ["O", "16h", 0, 0.0686, 0.2008]], "relaxed_in": "r²SCAN", "starting_structure": "a calculated one from the Materials Project"}, "values": {"band_gap_in_TASK_in_eV": 5.99, "excess_of_the_least_direct_gap_over_the_band_gap_in_TASK_in_eV": 0}, "notes_on_the_results": {"notes": ["Band gap in TASK, by VASP, on the structure that r²SCAN gave: 5.99 eV, direct, at Γ.", "Band gap in r²SCAN itself, by our DFT code in the ground state: 4.87 eV, direct, at Γ."]}, "run_times": {"this_calculation": ["VASP, TASK ground state and band-edge search (12 atoms, 4×4×4 k-mesh): 3.1 min on 16 vCPUs (AMD EPYC)."]}}